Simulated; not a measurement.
{"formula": "TiFeSi", "space_group": "P-62m", "property": "relaxed structure and formation energy", "method": {"name": "r²SCAN", "program": "dft", "known_error": "On magnetic metals in our tests, it missed measured formation enthalpies by 0.08 eV per atom and volumes by 2% on average. Its competing phases and elements may have used any of our builds. Put on one zero, their energies agreed within 0.13 meV per atom in nine of ten, but about one magnetic run in fifty ended in another state."}, "notes": ["A learned potential took the relaxation's first steps, and DFT finished it. No distortion of lower symmetry was looked for, except any that an order of spins or orbitals brings, so the crystal may be unstable against one.", "The hull is built from a list of measured and predicted phases of these elements, in the same method. Most of those were relaxed by a learned potential and then loosely by DFT, which in a few left the potential's cell as it was.", "In our tests the cohesive energies of 22 transition metals missed by 0.4 eV per atom on average, and a compound carries its elements' errors in proportion.", "The states at the Fermi level are averaged over about 0.1 eV.", "A label such as Si1 counts that element's sites, in the structure's order.", "The formation energy is relative to ω-Ti (lower in r²SCAN than its usual form), ferromagnetic bcc Fe and diamond Si.", "r²SCAN puts the magnetic metals Cr, Fe and Co too low in energy beside many of their compounds, so one that has been made can seem unstable, most of all where that element is among its competing phases. In our tests, the formation energies of CoSb, Co₂P, Zr₂Co, HfCo₂, FeGe, FeSi and Cr₃Si lay about 0.1 to 0.2 eV per atom above measured ones, but those of Pt's alloys with Cr or Fe (CrPt₃, FePt, FePt₃ and Fe₃Pt) lay about as far below.", "r²SCAN can give a metal moments that are too large, or that the real one lacks, and can choose the wrong order."], "caution": "Some of these results are doubtful; see the notes after them.", "values": {"formation_energy_eV_per_atom": -0.649, "energy_above_hull_meV_per_atom": 0, "cohesive_energy_eV_per_atom": 5.32, "band_gap_eV": 0.0, "states_at_fermi_level_per_eV_per_atom": 0.45, "unenhanced_sommerfeld_coefficient_mJ_per_K2_per_mol_of_atoms": 1.06, "density_g_per_cm3": 5.53, "volume_Å3_per_atom": 13.18, "magnetic_order": "antiferromagnetic", "kind_of_order_is_decided_in_this_method": true, "net_moment_μB_per_formula_unit": 0.0, "dimensions_of_bonding": 3, "is_polar": false, "nearest_neighbours_Å": {"Fe–Si": 2.33, "Ti–Si": 2.56}, "neighbours": {"Ti": "5 Si (4 at 2.56 and 1 at 2.62 Å), 6 Fe (2 at 2.73 and 4 at 2.83 Å) and 6 Ti (2 at 3.33 and 4 at 3.36 Å)", "Fe": "4 Si (2 at 2.33 and 2 at 2.43 Å), 6 Ti (2 at 2.73 and 4 at 2.83 Å) and 2 Fe at 2.82 Å", "Si1": "6 Fe at 2.33 Å and 3 Ti at 2.62 Å", "Si2": "3 Fe at 2.43 Å and 6 Ti at 2.56 Å"}, "shortest_distances_of_other_pairs_Å": {"Si–Si": 3.33}, "lowest_mixture_of_other_formulas": [{"formula": "Fe2TiSi", "space_group": "Fm-3m", "share_of_atoms": 0.667, "formation_energy_eV_per_atom": -0.525, "structure_is_from": "the Materials Project"}, {"formula": "TiSi", "space_group": "Pnma", "share_of_atoms": 0.333, "formation_energy_eV_per_atom": -0.796, "structure_is_from": "the Materials Project"}], "energy_above_that_mixture_meV_per_atom": -33}, "measured": ["Measured on TiFeSi (ordered Fe2P-type superstructure, orthorhombic, Ima2): density 5.51 g/cm³ (X-ray density).", "Measured on TiFeSi (Ima2): volume 13.23 Å³/atom (diffraction)."], "structure": {"cell": {"a": 6.411, "c": 3.334}, "sites": [["Ti", "3f", 0.408, 0, 0], ["Fe", "3g", 0.7458, 0, 0.5], ["Si", "1a", 0, 0, 0], ["Si", "2d", "1/3", "2/3", 0.5]], "relaxed_in": "r²SCAN", "before_relaxation": {"source": "a calculated one from the Alexandria database", "space_group": "P-62m", "cell": {"a": 6.203, "c": 3.508}, "sites": [["Ti", "3f", 0.4205, 0, 0], ["Fe", "3g", 0.7561, 0, 0.5], ["Si", "1a", 0, 0, 0], ["Si", "2d", "1/3", "2/3", 0.5]]}}, "notes_on_the_results": {"notes": ["Another structure of this formula, one built by analogy with a form of TiNiSi, in space group Pnma, is level with the crystal, and its volume is about 2% larger.", "A non-collinear magnetic order, of which none was calculated, is likely to be lower.", "In its magnetic order, a distortion strains the crystal by up to 0.6% and shifts atoms by up to 0.02 Å, which is averaged out in the structure that is given."]}, "run_times": {"relaxation_and_ground_state": ["The learned potential PET-OMat, first guess at the structure, which DFT may not use (9 atoms): 7 s on 4 vCPUs (AMD EPYC).", "r²SCAN single point, 10 runs: from 9 s (9 atoms, 396 k-points, light settings) to 44 s (9 atoms, 960 k-points, spin-polarised) on 4 vCPUs (AMD EPYC), summing to 4.0 min.", "r²SCAN single point, 11 runs (spin-polarised): from 12 s (18 atoms, 198 k-points, light settings) to 33 s (18 atoms, 480 k-points) on 16 vCPUs (AMD EPYC), summing to 3.5 min.", "r²SCAN relaxation, 5 runs (spin-polarised): from 16 s (9 atoms, 396 k-points, 6 steps) to 37 s (18 atoms, 180 k-points, 6 steps) on 16 vCPUs (AMD EPYC), summing to 2.2 min.", "r²SCAN single point, 2 runs (9 atoms, spin-polarised, light settings): 36 s (270 k-points) and 41 s (360 k-points) on 4 vCPUs (AMD EPYC).", "r²SCAN single point with band energies (18 atoms, 480 k-points, bands at 195 k-points, spin-polarised): 95 s on 16 vCPUs (AMD EPYC).", "Together these used 2.3 vCPU-hours."]}}